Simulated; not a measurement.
{"series": "Loss of H from MHBr2 as a radical, in the gas", "what_changes": "the central atom, M", "about": "These values are gathered from the members' own records, and the series may have further members that aren't given here. A pair of members is compared in the methods that have both. The methods disagree on it if two put it in opposite orders, each by more than any stated margin, and it's otherwise too close to tell if one is within that margin. Signs are counted likewise. A percentage is null where the mean size is within the margin. Agreement between methods doesn't show that they're right.", "quantities": [{"quantity": "the reaction's enthalpy at 298 K, in kJ/mol", "methods_and_checks": ["Single points, in Gaussian bases, on PBE0-D3(BJ) structures, with shared vibrational and spin–orbit terms. CCSD(T) is in a triple-zeta basis, with MP2's correction to quadruple zeta. A member may never have been made. The check that follows covers only the members that are marked as within it. On 36 measured main-group bond enthalpies (nearly all to H, halogens or alkyls, and none of them to Ga or In), ωB97M-V is off by a mean of 10 kJ/mol (3.1%), and passes the marks that were set beforehand."], "members": [{"member": "BHBr2", "ωB97M-V": 439.0, "PBE0-D3(BJ)": 415.0, "r²SCAN-D4": 409.2, "ωB97M(2)": 435.6, "CCSD(T)": 432.2}, {"member": "AlHBr2", "ωB97M-V": 348.7, "PBE0-D3(BJ)": 323.6, "r²SCAN-D4": 327.0, "ωB97M(2)": 345.3, "CCSD(T)": 347.2}, {"member": "GaHBr2", "ωB97M-V": 313.8, "PBE0-D3(BJ)": 300.0, "r²SCAN-D4": 303.8, "ωB97M(2)": 318.0, "CCSD(T)": 321.5}, {"member": "InHBr2", "ωB97M-V": 279.5, "PBE0-D3(BJ)": 261.6, "r²SCAN-D4": 263.7, "ωB97M(2)": 278.2, "CCSD(T)": 277.1}, {"member": "NHBr2", "ωB97M-V": 350.0, "PBE0-D3(BJ)": 329.2, "r²SCAN-D4": 318.5, "ωB97M(2)": 348.1, "CCSD(T)": 347.2}], "agreement": {"margin": 4.0, "all methods": {"on_each_member's_sign": {"agree": 5, "disagree": 0}, "on_each_pair's_order": {"agree": 9, "disagree": 1}}, "PBE0-D3(BJ) against ωB97M-V": {"on_each_member's_sign": {"agree": 5, "disagree": 0}, "on_each_pair's_order": {"agree": 9, "disagree": 0, "too_close_to_tell": 1}, "mean_difference": -20.3, "mean_absolute_difference_as_percent_of_the_mean_size": 5.9, "mean_absolute_difference_in_changes_between_members_as_percent_of_their_mean_size": 8.1}, "r²SCAN-D4 against ωB97M-V": {"on_each_member's_sign": {"agree": 5, "disagree": 0}, "on_each_pair's_order": {"agree": 9, "disagree": 0, "too_close_to_tell": 1}, "mean_difference": -21.8, "mean_absolute_difference_as_percent_of_the_mean_size": 6.3, "mean_absolute_difference_in_changes_between_members_as_percent_of_their_mean_size": 16.0}, "ωB97M(2) against ωB97M-V": {"on_each_member's_sign": {"agree": 5, "disagree": 0}, "on_each_pair's_order": {"agree": 9, "disagree": 0, "too_close_to_tell": 1}, "mean_difference": -1.16, "mean_absolute_difference_as_percent_of_the_mean_size": 0.8, "mean_absolute_difference_in_changes_between_members_as_percent_of_their_mean_size": 4.9}, "CCSD(T) against ωB97M-V": {"on_each_member's_sign": {"agree": 5, "disagree": 0}, "on_each_pair's_order": {"agree": 9, "disagree": 0, "too_close_to_tell": 1}, "mean_difference": -1.16, "mean_absolute_difference_as_percent_of_the_mean_size": 1.2, "mean_absolute_difference_in_changes_between_members_as_percent_of_their_mean_size": 8.5}}}, {"quantity": "the length of the bond that breaks, in Å", "methods_and_checks": ["Relaxed in PBE0-D3(BJ), in the DFT code. On 33 measured gas-phase bond lengths, PBE0-D3(BJ) is off by a mean of 0.009 Å (0.5%), and passes the marks that were set beforehand."], "members": [{"member": "BHBr2", "PBE0-D3(BJ)": 1.185}, {"member": "AlHBr2", "PBE0-D3(BJ)": 1.564}, {"member": "GaHBr2", "PBE0-D3(BJ)": 1.534}, {"member": "InHBr2", "PBE0-D3(BJ)": 1.7}, {"member": "NHBr2", "PBE0-D3(BJ)": 1.019}]}]}